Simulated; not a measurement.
{"formula": "LaNi2Bi2", "space_group": "P4/nmm", "property": "orbital make-up of the electronic states", "method": {"name": "r²SCAN, with Löwdin's projections of the states", "program": "our DFT code", "known_error": "In our tests on 61 crystals, our DFT code and VASP agreed within 0.05 eV on a centre and 1 point on a share nine times in ten, but another choice of orbitals often changes a share by 10 to 60% of itself, and typically moves a centre by 0.1 eV, or by 0.3 for an early metal's d and 0.7 for a metal's p."}, "notes": ["Our DFT code projects the states on free atoms' orbitals, made orthogonal by Löwdin's method, and our own script averages over energy, so counts and shares are approximate.", "A shell's centre is the mean energy of the middle 80% of its filled states, over all its element's atoms, and its marks are the means around their 10% and 90% points. Its count includes its share of the bonds, so a formally empty shell has one too.", "Energies are from the Fermi level, and states are counted down to −12 eV, or −17 for La 5d, Bi 6s and Bi 6p. A shell may have gaps between its marks, so its centre is a mean and needn't be a level. Weight in a distant band can pull a mark far out, and the centre too.", "Densities of states are of both spins, and are converged to about 5%, except beside narrow peaks and in dips. Those at the Fermi level are averaged over about 0.1 eV, so beside a steep edge they take in its tail.", "The rest of the states lies in shells that aren't named, such as most elements' outer s, or in no orbital, as between the atoms. Most metals' empty p shells aren't projected on, so their neighbours' counts and shares take in part of that weight.", "The d shell of La is wide enough to take in part of the neighbours' states, so its weight in the filled states and at the Fermi level can be too high.", "The f shell of La is empty in the free atom, so its count is mixed in from other states, and its weight in the filled states and at the Fermi level depends much on the projection.", "These states are calculated without spin–orbit coupling, which would split Bi 6p."], "values": {"filled_shells": {"La 5d": {"electrons_per_atom": 2.2, "centre_eV": -2.42, "lower_mark_eV": null, "upper_mark_eV": -0.4}, "La 4f": {"electrons_per_atom": 0.2, "centre_eV": -1.53, "lower_mark_eV": -4.1, "upper_mark_eV": -0.2}, "Ni 3d": {"electrons_per_atom": 9.0, "centre_eV": -1.66, "lower_mark_eV": -3.0, "upper_mark_eV": -0.7}, "Bi 6s": {"electrons_per_atom": 1.7, "centre_eV": -11.52, "lower_mark_eV": -12.6, "upper_mark_eV": -7.2}, "Bi 6p": {"electrons_per_atom": 3.5, "centre_eV": -3.5, "lower_mark_eV": -5.5, "upper_mark_eV": -1.0}}, "states_at_the_fermi_level_per_eV_per_atom": 0.46, "mean_states_per_eV_per_atom_in_ranges_from_the_fermi_level": {"−1.5 to 0 eV": 1.24, "−0.3 to 0 eV": 0.57, "0 to 0.3 eV": 0.41, "0 to 1.5 eV": 0.41}, "shares_at_the_fermi_level_percent": {"Ni 3d": 44, "Bi 6p": 24, "La 5d": 19, "La 4f": 4, "Bi 6s": 2, "the rest": 6}, "states_at_the_fermi_level_per_eV_per_atom_of_its_element": {"La 5d": 0.44, "La 4f": 0.095, "Ni 3d": 0.51, "Bi 6s": 0.026, "Bi 6p": 0.28}}, "structure": {"origin_choice": 2, "cell": {"a": 4.662, "c": 10.135}, "sites": [["La", "2c", 0.25, 0.25, 0.232], ["Ni", "2a", 0.75, 0.25, 0], ["Ni", "2c", 0.25, 0.25, 0.6219], ["Bi", "2b", 0.75, 0.25, 0.5], ["Bi", "2c", 0.25, 0.25, 0.8752]], "relaxed_in": "r²SCAN", "starting_structure": "a calculated one from the Alexandria database"}, "ground_state": {"method": "r²SCAN", "program": "our DFT code", "energy_above_hull_meV_per_atom": 92, "magnetic_order": "none"}, "notes_on_the_results": {"notes": ["Part of La 5d lies far down, among the s bands, which pull its lower mark down to −7.9 eV, so that isn't given as a value.", "Within 1.5 eV of the Fermi level the density of states, per eV and atom and averaged over about 0.1 eV, is highest (3.16) at the lower end of that range. Within 1.5 eV of the Fermi level it is lowest (0.30) at +0.85 eV."]}, "run_times": {"this_property": ["Our DFT code, r²SCAN single point with density of states (10 atoms, 256 k-points, 1,372-point k-mesh for the density of states): 23 s on 16 vCPUs (AMD EPYC)."]}}